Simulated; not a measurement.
{"formula": "KLiMgO2", "space_group": "C2/m", "property": "orbital make-up of the electronic states", "method": {"name": "r²SCAN, with Löwdin's projections of the states", "program": "our DFT code", "known_error": "In our tests on 61 crystals, our DFT code and VASP agreed within 0.05 eV on a centre and 1 point on a share nine times in ten, but another choice of orbitals often changes a share by 10 to 60% of itself, and typically moves a centre by 0.1 eV, or by 0.3 for an early metal's d and 0.7 for a metal's p."}, "notes": ["Our DFT code projects the states on free atoms' orbitals, made orthogonal by Löwdin's method, and our own script averages over energy, so counts and shares are approximate.", "A shell's centre is the mean energy of the middle 80% of its filled states, over all its element's atoms, and its marks are the means around their 10% and 90% points. Its count includes its share of the bonds, so a formally empty shell has one too.", "What a shell has below the lowest energy that is counted, as in the 2s bands of N, O and F, is left out, so its count can be short.", "Energies are from the valence-band top, and states are counted down to −12 eV, or −17 for K 3p. A shell may have gaps between its marks, so its centre is a mean and needn't be a level. Weight in a distant band can pull a mark far out, and the centre too.", "The shares of the highest filled and the lowest empty state are means over any states that are degenerate with them. Those within 0.3 eV can differ, since a flatter band nearby can outweigh that state.", "The remaining notes are on the crystal's structure and ground state.", "The gap in r²SCAN is typically 20 to 30% too narrow, by our tests."], "caution": "Some of these results are doubtful; see the notes after them.", "values": {"filled_shells": {"K 3p": {"electrons_per_atom": 6.0, "centre_eV": -12.49, "lower_mark_eV": -12.8, "upper_mark_eV": -12.1}, "O 2p": {"electrons_per_atom": 5.5, "centre_eV": -0.93, "lower_mark_eV": -2.2, "upper_mark_eV": -0.2}}, "shares_within_0.3_eV_of_the_valence_band_top_percent": {"O 2p": 97, "the rest": 3}, "shares_within_0.3_eV_of_the_conduction_band_bottom_percent": {"O 2p": 4, "the rest": 96}, "shares_of_the_highest_filled_state_percent": {"O 2p": 97, "the rest": 3}, "shares_of_the_lowest_empty_state_percent": {"O 2p": 2, "the rest": 98}}, "structure": {"cell": {"a": 10.812, "b": 3.348, "c": 8.258, "beta": 120.12}, "sites": [["K", "4i", 0.1607, 0, 0.1309], ["Li", "4i", 0.3361, 0, 0.5525], ["Mg", "4i", 0.0408, 0, 0.6803], ["O", "4i", 0.1557, 0, 0.5549], ["O", "4i", 0.4601, 0, 0.1961]], "relaxed_in": "r²SCAN", "starting_structure": "a calculated one, made by putting other elements into a structure from the Materials Project or the Crystallography Open Database and relaxing it with the learned potential PET-OMat"}, "ground_state": {"method": "r²SCAN", "program": "our DFT code", "energy_above_hull_meV_per_atom": 11, "magnetic_order": "none"}, "notes_on_the_results": {"notes": ["The highest energy at which K 3p holds most of the states is −12.07 eV, and the next band begins 9.15 eV above that.", "The rest of the states lies in shells that aren't named, such as most elements' outer s, or in no orbital, as between the atoms. At the conduction-band bottom it is so large that the named shells are a poor description. Most metals' empty p shells aren't projected on, so their neighbours' counts and shares take in part of that weight."]}, "run_times": {"this_property": ["Our DFT code, r²SCAN single point with density of states (10 atoms, 8×8×8 k-mesh, 18×18×18 k-mesh for the density of states): 1.7 min on 16 vCPUs (Intel Xeon)."]}}